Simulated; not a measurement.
{"formula": "Cs8Sb2Se", "space_group": "Immm", "property": "relaxed structure and formation energy", "method": {"name": "r²SCAN+rVV10", "program": "dft"}, "notes": ["A learned potential took the relaxation's first steps, and DFT finished it. No distortion of lower symmetry was looked for, except any that an order of spins or orbitals brings, so the crystal may be unstable against one.", "The values with spin–orbit coupling rest on a further run, with no atom moved. All the others leave it out.", "The hull is built from a list of measured and predicted phases of these elements, in the same method. Most of those were relaxed by a learned potential and then loosely by DFT, which in a few left the potential's cell as it was.", "A label such as Cs1 counts that element's sites, in the structure's order.", "The formation energy is relative to bcc Cs, rhombohedral Sb and trigonal Se.", "Our list of phases has no other structure of this formula, so none was compared.", "Without spin–orbit coupling, a narrow gap in r²SCAN+rVV10 of a compound of Sb, Te, Hg or Tl can be too wide as well as too narrow."], "values": {"formation_energy_eV_per_atom": -0.766, "energy_above_hull_meV_per_atom": 14, "cohesive_energy_eV_per_atom": 2.09, "band_gap_eV": 0.75, "gap_is_direct": false, "least_direct_gap_eV": 0.97, "density_g_per_cm3": 4.39, "volume_Å3_per_atom": 47.7, "magnetic_order": "none", "formation_energy_with_spin_orbit_eV_per_atom": -0.768, "band_gap_with_spin_orbit_eV": 0.71, "least_direct_gap_with_spin_orbit_eV": 0.9, "dimensions_of_bonding": 3, "is_polar": false, "nearest_neighbours_Å": {"Cs–Se": 3.54, "Cs–Cs": 3.8, "Cs–Sb": 3.86}, "neighbours": {"Cs1": "2 Se at 3.86 Å, 2 Sb at 4.02 Å and 7 Cs (4 at 4.20, 1 at 4.24 and 2 at 4.26 Å)", "Cs2": "8 Cs (2 at 3.80, 4 at 3.97 and 2 at 4.26 Å) and 4 Sb (2 at 4.03 and 2 at 4.34 Å)", "Cs3": "1 Se at 3.54 Å, 3 Cs (1 at 3.80 and 2 at 3.97 Å) and 3 Sb (2 at 3.86 and 1 at 4.05 Å)", "Sb": "12 Cs at 3.86 to 4.34 Å [anticuboctahedron]", "Se": "8 Cs (4 at 3.54 and 4 at 3.86 Å) [SeCs₈ cube]"}, "lowest_mixture_of_other_formulas": [{"formula": "Cs3Sb", "space_group": "Pmmn", "share_of_atoms": 0.727, "formation_energy_eV_per_atom": -0.578, "structure_is_from": "our own calculations"}, {"formula": "Cs2Se", "space_group": "Pnma", "share_of_atoms": 0.273, "formation_energy_eV_per_atom": -1.319, "structure_is_from": "the Materials Project"}], "energy_above_that_mixture_meV_per_atom": 14}, "structure": {"cell": {"a": 6.332, "b": 8.668, "c": 19.121}, "sites": [["Cs", "4g", 0, 0.2556, 0], ["Cs", "4i", 0, 0, 0.1905], ["Cs", "8l", 0, 0.2435, 0.356], ["Sb", "4j", 0.5, 0, 0.3213], ["Se", "2b", 0, 0.5, 0.5]], "relaxed_in": "r²SCAN+rVV10", "before_relaxation": {"source": "a calculated one from the Alexandria database", "space_group": "Immm", "cell": {"a": 6.462, "b": 8.81, "c": 19.937}, "sites": [["Cs", "4g", 0, 0.2565, 0], ["Cs", "4i", 0, 0, 0.1983], ["Cs", "8l", 0, 0.2458, 0.3586], ["Sb", "4j", 0.5, 0, 0.3232], ["Se", "2b", 0, 0.5, 0.5]]}}, "notes_on_the_results": {"notes": ["The relaxed crystal is itself among the listed phases, one from Alexandria.", "No moments survive from a start with parallel spins.", "The band gap is indirect, from a point near k = (0.41, 0, 1) to Γ. The least direct gap lies at Γ. Here k is in the reciprocal axes of the conventional cell."], "on_the_method": {"known_error": "On compounds with a large volume per atom in our tests, it missed measured formation enthalpies by 0.06 eV per atom and volumes by 1.7% on average. Its competing phases and elements may have used any of our builds. Put on one zero, their energies agreed within 0.13 meV per atom in nine of ten, but about one magnetic run in fifty ended in another state."}}, "run_times": {"relaxation_and_ground_state": ["The learned potential PET-MAD, first guess at the structure, which DFT may not use (11 atoms): 13 s on 4 vCPUs (AMD EPYC).", "r²SCAN+rVV10 single point, 2 runs (11 atoms, 24 k-points): 15 s and 23 s (spin-polarised) on 4 vCPUs (Intel Xeon).", "r²SCAN+rVV10 relaxation, 2 runs (11 atoms): 10 s (48 k-points, 6 steps) and 15 s (72 k-points, 2 steps) on 16 vCPUs.", "r²SCAN+rVV10 single point with band energies, 2 runs (11 atoms, 48 k-points): 11 s (bands at 17 k-points) and 16 s (bands at 63 k-points) on 16 vCPUs (Intel Xeon).", "r²SCAN+rVV10 single point with band energies (11 atoms, 48 k-points, bands at 10 k-points): 23 s on 4 vCPUs (Intel Xeon).", "r²SCAN+rVV10+SOC single point with band energies (11 atoms, 24 k-points, bands at 12 k-points): 21 s on 16 vCPUs (Intel Xeon).", "Together these used 24 vCPU-minutes."]}}